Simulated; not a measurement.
{"formula": "Ba3Ni(CN)3", "space_group": "P6_3/m", "property": "Bader charges", "method": {"name": "r²SCAN, with Bader's analysis of the density", "program": "our DFT code", "known_error": "In our tests on over 100 crystals, our DFT code's and VASP's mean charges of an element differed by 0.01 e in the median, and by about 0.3 e at most, in perchlorates, where our DFT code's match a calculation with all the electrons."}, "notes": ["A Bader charge is not an oxidation state: in a salt it's usually smaller, and in an alloy it also counts how the atoms share the space.", "Our own script averages the atoms' charges, and gives any maximum of the density on a bond between two like atoms of a non-metal or metalloid to those atoms.", "Electrons between the atoms, as in an electride, count as an atom's unless the density has a maximum there."], "caution": "The crystal's structure or ground state is in some doubt; see the notes after the results.", "values": {"mean_charges_e": {"Ba": 1.38, "Ni": 0.13, "C": 0.3, "N": -1.7}, "mean_basin_volumes_Å3": {"Ba": 30.6, "Ni": 21.1, "C": 12.0, "N": 19.9}, "electrons_outside_the_atoms_per_formula_unit": 0.09}, "structure": {"cell": {"a": 9.2, "c": 5.789}, "sites": [["Ba", "6h", 0.3543, 0.0561, 0.25], ["Ni", "2c", "1/3", "2/3", 0.25], ["C", "6h", 0.1474, 0.6806, 0.25], ["N", "6h", 0.0192, 0.689, 0.25]], "relaxed_in": "r²SCAN", "starting_structure": "a calculated one from the Open Quantum Materials Database"}, "ground_state": {"method": "r²SCAN", "program": "our DFT code", "energy_above_hull_meV_per_atom": 0, "magnetic_order": "none"}, "notes_on_the_results": {"notes": ["The density has maxima away from the nuclei, whose 0.09 electrons per formula unit belong to no atom.", "The remaining notes are on the crystal's structure and ground state.", "The ground state's bands, in r²SCAN, touch or overlap only slightly, and that functional can close a real gap."]}, "run_times": {"this_property": ["Our DFT code, r²SCAN single point with Bader charges (20 atoms, 324 k-points): 17 s on 16 vCPUs (AMD EPYC)."]}}